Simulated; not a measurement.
{"formula": "CaMg3GeN4", "space_group": "Cm", "property": "self-trapping of a carrier as a small polaron", "of": {"carrier": "electron"}, "method": {"name": "r²SCAN supercell at one k-point, searched from several distortions in PBEsol, with the carrier's self-interaction avoided by taking its energy from an orbital of the distorted, neutral cell and its forces from a run with a twentieth of it, and corrected for the cell's size", "program": "VASP 6.6.1, with our DFT code for the permittivities, and pydefect 0.10.1 for the correction", "known_error": "In 34 cases in oxides and halides, of which only three were free holes, it agreed with measurement on whether a carrier traps itself."}, "notes": ["A starting distortion around a single atom was calculated for Ge and Ca, and for no other element.", "Only a few of the crystal's bonds and sites were distorted, so a trap elsewhere isn't ruled out.", "The remaining notes are on the crystal's structure and ground state.", "The gap in r²SCAN is typically 20 to 30% too narrow, by our tests."], "structure": {"cell": {"a": 11.378, "b": 3.296, "c": 8.249, "beta": 131.99}, "sites": [["Ca", "2a", 0, 0, 0], ["Mg", "2a", 0.1413, 0, 0.7886], ["Mg", "2a", 0.3381, 0, 0.5367], ["Mg", "2a", 0.7895, 0, 0.152], ["Ge", "2a", 0.5856, 0, 0.3785], ["N", "2a", 0.1395, 0, 0.5378], ["N", "2a", 0.3815, 0, 0.1127], ["N", "2a", 0.5566, 0, 0.8377], ["N", "2a", 0.7257, 0, 0.333]], "relaxed_in": "r²SCAN", "starting_structure": "a calculated one, made by putting other elements into a structure from the Materials Project or the Crystallography Open Database and relaxing it with the learned potential PET-OMat"}, "values": {"trapping_energy_eV": 0.0}, "ground_state": {"method": "r²SCAN", "program": "our DFT code", "energy_above_hull_meV_per_atom": 47, "magnetic_order": "none"}, "notes_on_the_results": {"notes": ["The supercell has 72 atoms, and its images lie 10.6 Å apart. In that cell, at one mean-value k-point, away from Γ, VASP relaxed three starting distortions with PBEsol, in which none bound the electron, and then the likeliest of them with r²SCAN. In r²SCAN, at that k-point, the undistorted cell's lowest empty orbital is 48% on N, 38% on Ge and 10% on Ca, counting only what lies within spheres about the atoms, which would miss much of it if it is s-like.", "No self-trapped electron was found. Held on and around one Ge (one with 4 N neighbours), it costs 0.42 eV more than a free electron at the conduction-band bottom, and is on the verge of spreading out. So the trapping energy is given as 0. A large polaron, wider than the cell, isn't ruled out.", "The remaining notes are on the crystal's structure and ground state.", "The crystal lies 47 meV per atom above another structure of this formula, one built by analogy with a form of CaMg₃SiN₄, in space group I4_1/a."]}, "run_times": {"this_property": ["Our DFT code, r²SCAN single point (9 atoms, 81 k-points): 13 s on 4 vCPUs (Intel Xeon).", "Our DFT code, r²SCAN DFPT Γ-point phonons, permittivity and Born charges with their ground state (9 atoms, 144 k-points, further k-points of its own for the field's response): 4.3 min on 4 vCPUs (Intel Xeon Platinum 8259CL).", "pydefect, finite-size charge corrections: 5 s on 4 vCPUs (AMD EPYC)."]}}